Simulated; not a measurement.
{"formula": "CaRu2GeN", "space_group": "Cmcm", "property": "relaxed structure and formation energy", "method": {"name": "r²SCAN", "program": "dft", "known_error": "On compounds other than oxides and halides in our tests, it missed measured formation enthalpies by 0.06 eV per atom and volumes by 1.6% on average. Its competing phases and elements may have used any of our builds. Put on one zero, their energies agreed within 0.13 meV per atom in nine of ten, but about one magnetic run in fifty ended in another state."}, "notes": ["A learned potential took the relaxation's first steps, and DFT finished it. No distortion of lower symmetry was looked for, except any that an order of spins or orbitals brings, so the crystal may be unstable against one.", "The hull is built from a list of measured and predicted phases of these elements, in the same method. Most of those were relaxed by a learned potential and then loosely by DFT, which in a few left the potential's cell as it was.", "In our tests the cohesive energies of 22 transition metals missed by 0.4 eV per atom on average, and a compound carries its elements' errors in proportion.", "The states at the Fermi level are averaged over about 0.1 eV.", "The formation energy is relative to fcc Ca, hcp Ru, diamond Ge and N₂ molecules.", "Our list of phases has no other structure of this formula, so none was compared."], "structure": {"cell": {"a": 3.788, "b": 11.19, "c": 7.279}, "sites": [["Ca", "4c", 0, 0.4571, 0.25], ["Ru", "8f", 0, 0.1604, 0.0516], ["Ge", "4c", 0, 0.7323, 0.25], ["N", "4a", 0, 0, 0]], "relaxed_in": "r²SCAN", "before_relaxation": {"source": "a calculated one, made by putting other elements into a structure from the Materials Project or the Crystallography Open Database and relaxing it with the learned potential PET-OMat", "space_group": "Cmcm", "cell": {"a": 3.873, "b": 11.24, "c": 7.267}, "sites": [["Ca", "4c", 0, 0.4556, 0.25], ["Ru", "8f", 0, 0.1596, 0.0531], ["Ge", "4c", 0, 0.7298, 0.25], ["N", "4a", 0, 0, 0]]}}, "values": {"formation_energy_eV_per_atom": -0.544, "energy_above_hull_meV_per_atom": 0, "cohesive_energy_eV_per_atom": 5.21, "band_gap_eV": 0.0, "states_at_fermi_level_per_eV_per_atom": 0.51, "unenhanced_sommerfeld_coefficient_mJ_per_K2_per_mol_of_atoms": 1.2, "density_g_per_cm3": 7.08, "volume_Å3_per_atom": 15.43, "magnetic_order": "none", "dimensions_of_bonding": 3, "is_polar": false, "nearest_neighbours_Å": {"Ru–N": 1.83, "Ru–Ge": 2.5, "Ca–N": 2.67}, "neighbours": {"Ca": "4 N at 2.67 Å, 3 Ge (1 at 3.08 and 2 at 3.15 Å) and 8 Ru (4 at 3.18 and 4 at 3.29 Å)", "Ru": "1 N at 1.83 Å, 3 Ge (1 at 2.50 and 2 at 2.51 Å), 3 Ru (2 at 2.86 and 1 at 2.89 Å) and 4 Ca (2 at 3.18 and 2 at 3.29 Å)", "Ge": "6 Ru (2 at 2.50 and 4 at 2.51 Å) and 3 Ca (1 at 3.08 and 2 at 3.15 Å)", "N": "2 Ru at 1.83 Å (180° apart) and 4 Ca at 2.67 Å [NRu₂Ca₄ octahedron, uneven bonds]"}, "shortest_distances_of_other_pairs_Å": {"Ca–Ca": 3.76, "Ge–Ge": 3.79}, "lowest_mixture_of_other_formulas": [{"formula": "Ru", "share_of_atoms": 0.3}, {"formula": "Ca2GeN2", "space_group": "P4_2/mbc", "share_of_atoms": 0.25, "formation_energy_eV_per_atom": -0.97, "structure_is_from": "the Materials Project"}, {"formula": "CaRu2Ge2", "space_group": "I4/mmm", "share_of_atoms": 0.25, "formation_energy_eV_per_atom": -0.56, "structure_is_from": "the Materials Project"}, {"formula": "CaGeN2", "space_group": "Pca2_1", "share_of_atoms": 0.2, "formation_energy_eV_per_atom": -0.807, "structure_is_from": "our own calculations"}], "energy_above_that_mixture_meV_per_atom": 0}, "notes_on_the_results": {"notes": ["Through its 4 N, Ca shares edges with 4 Ca, and corners with 4 Ca (Ca–N–Ca 180°). That count leaves out Ru and Ge.", "No lower state came from starting with parallel or opposed spins."]}, "run_times": {"relaxation_and_ground_state": ["r²SCAN single point, 9 runs (10 atoms): from 12 s (300 k-points, light settings) to 29 s (240 k-points, spin-polarised, light settings) on 4 vCPUs (AMD EPYC), summing to 3.0 min.", "r²SCAN single point, 3 runs (spin-polarised, light settings): from 6 s (10 atoms, 240 k-points) to 16 s (20 atoms, 150 k-points) on 16 vCPUs (AMD EPYC), summing to 30 s.", "r²SCAN relaxation (10 atoms, 240 k-points, 6 steps): 11 s on 16 vCPUs (AMD EPYC).", "r²SCAN single point with band energies (10 atoms, 288 k-points, bands at 235 k-points): 13 s on 16 vCPUs (AMD EPYC).", "Together these used 26 vCPU-minutes."]}}